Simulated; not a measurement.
{"property": "adsorption energy", "adsorbate": "BuSH", "adsorbate_name": "butanethiol", "adsorbate_formula": "C4H10S", "surface": "bare Rh(111)", "series": ["Adsorption of H2S and the thiols, RSH, on bare Rh(111), changing the group R", "Adsorption of BuSH on the close-packed faces of bare metals, changing the metal"], "definition": "The energy of the slab with one adsorbate, less those of the relaxed clean slab and the free adsorbate, so that a negative one means binding. It has no zero-point, thermal or spin–orbit term.", "method": "Plane-wave PAW DFT, with a dipole correction and Gaussian smearing of 0.2 eV, extrapolated to none. r²SCAN+rVV10 relaxed the slabs at a cutoff of 570 eV with a shifted 2×2 mesh, and their energies are single points with a Γ-centred 3×3 mesh. rev-vdW-DF2 and vdW-DF2 each relaxed the lowest structure and its references again, with no search of its own (so a looser form may be lower in it) and with the slab scaled to its own lattice, at 510 eV (570 for vdW-DF2). The free adsorbate is in a box, at Γ with 0.01 eV of smearing, relaxed from a conformer that the learned potential OrbMol chose. The DFT code's cutoffs are the middle of a smooth edge, and its single points have its search for lower electronic states. The slab's runs have no spin, though r²SCAN+rVV10 would lower the clean one's free energy at this smearing by 0.10 eV by making it magnetic, which is probably an artefact.", "slab": "The slab was cut from the bulk crystal, with 4 atomic layers. The lowest 2 are held at the bulk's places. Its cell has 64 Rh, and one adsorbate on one side, which is 1.01 per nm².", "search": "The learned potential PET-MAD with D3 and another learned potential proposed poses from 240 starts and 48 further moves. DFT took a few steps in 13 trials, and went on to relax 6. The search was for the whole molecule, and didn't look for its reactions, whose products may lie much lower. Starts were put in contact, so a barrier may lie between the gas and a structure here.", "known_errors": "Against 16 measured energies of NH₃ and small organic molecules on Cu, Ag, Au and Pt, r²SCAN+rVV10 failed our check. It missed them by 0.22 eV on average (31% of their mean), always binding too strongly, and changes between like cases by 0.22 eV (42%). The other methods' errors in the energies were 11% in rev-vdW-DF2, 34% in vdW-DF2 and 55% in RPBE (4 cases). Against the RPA on its own structures, on Cu, Ru, Mo and TiN, r²SCAN+rVV10 bound molecules more strongly by 0.42 eV on average (44%, in 38 cases), and atoms and radicals by 0.45 eV (12%, in 17). rev-vdW-DF2 did so by 21% and 13%. In 70 random cases, two searches that were at least as thorough as this one differed by over 0.05 eV in five (by up to 1.2 eV, or about 50%), and in a sixth only one of them found a minimum with the molecule whole. So a lower structure is missed in a few per cent or more. In 25 cases, 1.3 to 2 times the area moved the energy by 0.02 eV on average (1%), and 0.19 at most. On ten metallic faces two more held layers moved CO's and O's energies by 0.06 eV on average (2%), and by 0.13 at most.", "adsorption_energy_eV": {"r²SCAN+rVV10": -1.99, "rev-vdW-DF2": -1.69, "vdW-DF2": -0.91}, "agreement": "The 3 functionals agree on the sign. They span 1.08 eV, or 54% of r²SCAN+rVV10's value.", "lower_product_from_another_start": {"about": "So in r²SCAN+rVV10 the whole adsorbate is at best metastable. The barrier to this wasn't calculated and may be high, and other products may lie lower.", "binding": "It is split into C4H9S (bonded to the surface's Rh) and H (bonded to the surface's Rh). Within the adsorbate 1 S–H bond opened.", "energy_from_the_same_zero_eV": {"r²SCAN+rVV10": -3.15, "rev-vdW-DF2": -2.78, "vdW-DF2": -1.73}}, "log10_of_the_desorption_rate_per_s": {"about": "Only an estimate, which takes the binding energy for the barrier. Its prefactor of 1e16 per second is assumed, and could be off by two or three powers of ten. Each 0.1 eV of error in the energy is about another, and r²SCAN+rVV10 mostly binds too strongly, so the true rate is probably higher, and may lie outside the range. A reaction may come first.", "150 °C": {"r²SCAN+rVV10": -8, "range_over_the_functionals": [-8, 5]}, "300 °C": {"r²SCAN+rVV10": -1, "range_over_the_functionals": [-1, 8]}}, "in_r²SCAN+rVV10": {"geometry": {"about": "A bond here is a distance within 0.4 Å of the sum of two covalent radii, or 0.3 Å with H.", "binding": "Its S is bonded to 2 Rh of the surface.", "bonds_to_the_surface": {"adsorbate S (which had bonds to 1 C and 1 H) to surface Rh": {"ang": [2.24, 2.25], "bond_index_ICOBI": [0.44, 0.41]}}, "height_of_its_lowest_S_over_the_outermost_Rh_ang": 1.87, "its_most_changed_bonds_free_and_adsorbed_ang": {"S–C": [[1.82, 1.861]], "S–H": [[1.343, 1.36]], "C–H": [[1.094, 1.109], [1.095, 1.104], [1.092, 1.1], [1.091, 1.092]]}, "angles_free_and_adsorbed_deg": {"at its bonded S": [[96.6], [94.5]]}, "largest_move_in_the_slab_but_for_H_ang": {"Rh": 0.13}, "shortest_distance_to_its_periodic_images_ang": 4.4}, "parts_of_the_energy_eV": {"straining_the_slab": 0.16, "straining_the_adsorbate": 0.13, "between_its_periodic_images_without_the_slab": 0.0, "joining_the_two_in_those_shapes": -2.28}, "rVV10's_term_within_the_whole_eV": -0.62, "bader_charges_e": {"net_on_the_adsorbate's_atoms": 0.11, "at_its_closest_bonds_before_and_after": {"adsorbate S (which had bonds to 1 C and 1 H)": [0.0, 0.02], "surface Rh": [-0.06, 0.0]}}, "dipole_of_the_free_adsorbate_debye": 1.87, "work_function_clean_and_covered_eV": [5.23, 3.9], "d_band_centre_of_the_clean_site_from_the_fermi_level_eV": {"Rh": -1.91}, "structure": {"about": "In Å, from the slab's nearest atom, with z along the outward normal.", "cell_ang": [[10.714, 0.0, 0.0], [-5.357, 9.279, 0.0], [0.0, 0.0, 27.0]], "adsorbate": ["C 1.74 5.11 3.24", "C 0.66 4.04 3.20", "C 1.24 2.64 3.15", "C 0.24 1.52 3.31", "S -0.74 1.15 1.77", "H 2.34 5.03 4.15", "H 2.43 4.99 2.39", "H 1.32 6.11 3.18", "H 0.01 4.20 2.32", "H 0.00 4.14 4.08", "H 1.82 2.51 2.21", "H 1.99 2.52 3.95", "H -0.51 1.75 4.07", "H 0.72 0.57 3.54", "H -1.75 0.52 2.44"], "nearest_atoms_of_the_slab": ["Rh 0.00 0.00 0.00", "Rh -1.38 2.39 0.01", "Rh 1.37 2.37 -0.12", "Rh -0.01 4.69 -0.11", "Rh 2.68 4.68 -0.12", "Rh -2.74 0.01 -0.12", "Rh 4.01 2.36 -0.12", "Rh 1.33 7.00 -0.12", "Rh 2.69 0.03 -0.11", "Rh 4.00 6.98 -0.12", "Rh -2.69 4.69 -0.10", "Rh 5.35 4.68 -0.11"]}}, "as_the_other_functionals_relaxed_it": {"rev-vdW-DF2": {"lattice_longer_by_percent": 0.6, "bond_from_its_S_to_Rh_ang": 2.26}, "vdW-DF2": {"lattice_longer_by_percent": 4.3, "bond_from_its_S_to_Rh_ang": 2.38}}, "orbital_levels_from_the_vacuum_eV": {"about": "An empty level within 1.2 eV of the vacuum is left out.", "r²SCAN+rVV10": {"free_adsorbate": {"highest_filled": -5.72}}}, "runs_below": "They are those on the slab with its adsorbate, and any that ran out of memory. The references' had like inputs, and are left out with their warnings. The first steps were stopped after six on purpose, which the DFT code can call a failure.", "run_times": ["relaxations with a learned potential, and not DFT (79 atoms): 34 s on one shared H100.", "search for poses with the learned potential PET-MAD-S 1.6.0 and D3 (79 atoms): 1,136 s on 16 vCPUs (AMD EPYC).", "r²SCAN+rVV10 first steps from several poses in the DFT code, 4 runs (79 atoms): 348 to 1,552 s each on 8 vCPUs (AMD EPYC, Intel Xeon).", "r²SCAN+rVV10 relaxation, 6 runs (79 atoms): 76 to 641 s each on 8 vCPUs (AMD EPYC, Intel Xeon).", "r²SCAN+rVV10 single point, 4 runs (79 atoms): 374 to 720 s each on 8 vCPUs (AMD EPYC, Intel Xeon).", "rev-vdW-DF2 relaxation, 2 runs (79 atoms): 342 to 519 s each on 8 vCPUs (AMD EPYC, Intel Xeon).", "rev-vdW-DF2 single point, 2 runs (79 atoms): 140 to 221 s each on 8 vCPUs (AMD EPYC, Intel Xeon).", "vdW-DF2 relaxation, 2 runs (79 atoms): 601 to 1,542 s each on 8 vCPUs (AMD EPYC, Intel Xeon).", "vdW-DF2 single point, 2 runs (79 atoms): 104 to 227 s each on 8 vCPUs (AMD EPYC, Intel Xeon)."]}